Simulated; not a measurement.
{"reaction": "InMe3(PH3) → InMe3 + PH3", "what": "Loss of PH3 from trimethyl(phosphine)indium as a neutral molecule, in the gas", "ligands": {"Me": "methyl", "PH3": "phosphine"}, "about": "Each species is calculated as one uncharged molecule in vacuum, in its lowest form found, whatever its form in a real solid, liquid or vapour. Molecules are chosen to fill series, and some have never been made.", "series": ["Loss of PH3 from MMe3(PH3) as a neutral molecule, in the gas", "Loss of L from InMe3L as a neutral molecule, in the gas", "Loss of PH3 from In(PH3)Z3 as a neutral molecule, in the gas"], "method": {"program": "The DFT code, in Gaussian basis sets, with all electrons and scalar relativity (X2C).", "structures": "Shapes, conformers and spins were searched with the learned potential OrbMol-v2. The lowest few of each spin were then relaxed in PBE0-D3(BJ), which also gave the harmonic vibrations. That used x2c-TZVPPall on C and H, and the energies' basis on other atoms.", "energies": "Single points on those structures, each with a search for lower electronic states, in x2c-TZVPPall (quadruple zeta from K on) with added diffuse functions, and with no counterpoise correction. Open shells are unrestricted, and so is a singlet where that lowers it. Each species has the spin that is lowest in ωB97M-V, which is the main method. ωB97M(2) is a double hybrid.", "CCSD(T)": "On restricted Hartree–Fock orbitals, in x2c-TZVPPall, plus MP2's change on going to x2c-QZVPPall with added diffuse functions. Hf to Hg instead have cc-pwCVTZ-PP and cc-pwCVQZ-PP, with core potentials. The valence is correlated, with any shells just under it, and the rest is frozen. It isn't extrapolated to a complete basis.", "thermal_terms": "An ideal gas at 1 bar, of rigid rotors with PBE0-D3(BJ)'s unscaled harmonic vibrations. The entropy of modes under about 100 cm⁻¹ is damped by Grimme's formula. Only one conformer counts, so entropies and free energies of floppy molecules are rough. All the methods share these terms, and the spin–orbit shift.", "charges_and_bond_orders": "Intrinsic charges and spin populations come from the DFT code's own form of intrinsic atomic orbitals, and bond orders are Wiberg–Mayer indices in similar orbitals.", "spin_orbit_coupling": "Its shift is that of self-consistent two-component PBE0, in a triple-zeta basis with spin–orbit core potentials on heavy atoms. A light degenerate radical has its first-order lowering instead, and a free F, Cl or Br atom has its hydride's shift plus that lowering (an atom's from the DFT code's built-in PBE atom)."}, "check_against_measurements": "On 25 measured binding enthalpies of neutral ligands (mostly CO on transition metals, and amines and ethers on group 13), ωB97M-V is off by a mean of 13 kJ/mol (12%), and misses the marks that were set beforehand. Its changes between like molecules are 52% off, and 23 of the 27 clear ones have the right sign. The other methods' mean errors are PBE0-D3(BJ) 14% (a miss), r²SCAN-D4 17% (a miss), ωB97M(2) 27% (a miss), CCSD(T) 9.9% on 18. CCSD(T)'s leaves out 2 cases with a free Cu atom or opposed spins, withheld by a rule made after this check showed that such values can be far off.", "check_of_the_search": "Of 139 random reactions that were searched again, with 2.5 times the effort and other random starts, 0 of 263 species and 2 of 32 saddles came out over 4 kJ/mol lower. The largest fall in a barrier was 41 kJ/mol (13%). The reaction enthalpies moved by a mean of 0.1 kJ/mol (0.04%). That leaves out 1 whose repeat hadn't ended.", "products_less_reactants": {"enthalpy_at_298_K_kJ_per_mol": {"ωB97M-V": 27.9, "PBE0-D3(BJ)": 31.8, "r²SCAN-D4": 31.6, "ωB97M(2)": 29.9, "CCSD(T)": 29.2}, "agreement": "The 5 values agree on its sign. They span 4 kJ/mol, or 14% of ωB97M-V's.", "its_parts_kJ_per_mol": {"ωB97M-V electronic energy": 34.0, "spin–orbit shift": -0.1, "PBE0-D3(BJ) zero-point energy": -5.7, "heating to 298 K": -0.3}, "PBE0-D3(BJ)_entropy_at_298_K_J_per_mol_K": 132, "ωB97M-V_Gibbs_energy_at_1_bar_kJ_per_mol": {"298 K": -11, "500 K": -40, "700 K": -68}, "D3(BJ)_dispersion's_part_of_PBE0's_value_kJ_per_mol": 10.5}, "the_broken_bond_in_PBE0-D3(BJ)": {"ligand": "PH3", "distances_Å": {"In–P": 2.88}, "bond_order": 0.39, "relaxed_force_constant_N_per_m": 25, "ligand's_intrinsic_charge_e": 0.22, "ligand's_Bader_charge_e": 0.09, "electronic_energy_to_part_the_unrelaxed_fragments_kJ_per_mol": 44, "their_relaxation_afterwards_kJ_per_mol": {"the rest": -4, "the ligand": -2}}, "ceilings_on_the_rate": {"method": "A rough ceiling, as no path was searched: the equilibrium constant, times the rate at which the two products would rejoin if every collision of hard spheres 5 Å across did so, and at most kT/h. A barrier to rejoining, a change of spin or the need to line up makes the real rate lower, perhaps by powers of ten. It's the forward rate alone, in the high-pressure limit, so a small molecule at a reactor's pressure can be far slower, and a surface far faster. The rates aren't checked against measurements, and an error of 10 kJ/mol changes one 8-fold at 300 °C. The methods share their entropies, whose error can be tenfold too, and isn't in the spread.", "200 °C": "In every method it's at the cap that kT/h sets, 10^13.0 per s, so the energies don't limit it.", "300 °C": "In every method it's at the cap that kT/h sets, 10^13.1 per s, so the energies don't limit it.", "400 °C": "In every method it's at the cap that kT/h sets, 10^13.1 per s, so the energies don't limit it."}, "species": [{"species": "InMe3(PH3)", "name": "trimethyl(phosphine)indium", "formula": "C3H12InP", "spin": "singlet", "starts_relaxed": {"by the learned potential": 32, "by DFT, until clearly higher": 3}, "in_PBE0-D3(BJ)": {"bonds_to_the_centre": [{"ligand": "Me", "count": 3, "distances_Å": {"In–C": 2.175}, "bond_order": 0.83, "relaxed_force_constant_N_per_m": 176, "ligand's_intrinsic_charge_e": -0.35}, {"ligand": "PH3", "count": 1, "distances_Å": {"In–P": 2.88}, "bond_order": 0.39, "relaxed_force_constant_N_per_m": 25, "ligand's_intrinsic_charge_e": 0.22}], "angles_degrees": {"C–In–C": [119], "C–In–P": [94, 95]}, "centre's_charge_e": {"intrinsic": 0.84, "Bader": 1.22}, "dipole_moment_D": 2.95, "highest_filled_level_eV": -6.65, "orbital_gap_eV": 6.05, "zero_point_energy_kJ_per_mol": 344.9, "entropy_at_298_K_J_per_mol_K": 458, "strongest_harmonic_infrared_bands_[cm⁻¹,km/mol]": [[495, 89], [704, 131], [724, 100], [984, 64], [3045, 74]], "atoms_Å": "In 0.000 0.000 0.000; C 1.425 -1.178 -1.146; H 1.608 -2.127 -0.637; H 1.045 -1.402 -2.144; H 2.381 -0.662 -1.240; C -2.131 -0.362 -0.251; H -2.720 0.503 0.058; H -2.436 -1.210 0.366; H -2.372 -0.599 -1.288; C 0.694 1.101 1.744; H 1.682 1.531 1.577; H 0.001 1.902 2.006; H 0.764 0.427 2.601; P 0.095 2.288 -1.746; H -0.395 2.230 -3.069; H -0.564 3.484 -1.383; H 1.338 2.881 -2.061"}}, {"species": "InMe3", "name": "trimethylindium (TMIn)", "formula": "C3H9In", "spin": "singlet", "starts_relaxed": {"by the learned potential": 16, "by DFT, until clearly higher": 1}, "in_PBE0-D3(BJ)": {"bonds_to_the_centre": [{"ligand": "Me", "count": 3, "distances_Å": {"In–C": 2.163}, "bond_order": 0.84, "relaxed_force_constant_N_per_m": 185, "ligand's_intrinsic_charge_e": -0.34}], "angles_degrees": {"C–In–C": [119, 120, 121]}, "centre's_charge_e": {"intrinsic": 1.01, "Bader": 1.24}, "dipole_moment_D": 0.01, "highest_filled_level_eV": -7.01, "orbital_gap_eV": 6.14, "zero_point_energy_kJ_per_mol": 276.3, "entropy_at_298_K_J_per_mol_K": 379, "strongest_harmonic_infrared_bands_[cm⁻¹,km/mol]": [[504, 98], [710, 58], [732, 129], [3048, 50], [3151, 37]], "atoms_Å": "In 0.000 0.000 0.000; C -2.082 -0.588 -0.001; H -2.201 -1.500 0.588; H -2.418 -0.807 -1.016; H -2.722 0.183 0.427; C 0.680 1.683 1.179; H -0.148 2.204 1.658; H 1.224 2.389 0.549; H 1.369 1.337 1.953; C 1.444 -1.121 -1.160; H 2.089 -1.691 -0.488; H 0.962 -1.818 -1.846; H 2.083 -0.446 -1.732"}}, {"species": "PH3", "name": "phosphine", "formula": "H3P", "smiles": "P", "spin": "singlet"}], "run_times": ["search over shapes, conformers and spins, with the learned potential OrbMol-v2, 3 runs (4 to 17 atoms): 8 to 87 s each on 4 vCPUs (AMD EPYC).", "PBE0-D3(BJ) relaxations and vibrations, in the DFT code (17 atoms): 188 s on 8 vCPUs (AMD EPYC).", "single points in four functionals, with PBE0's charges and bond orders, in the DFT code (17 atoms): 112 s on 8 vCPUs (AMD EPYC).", "PBE0-D3(BJ) relaxations and vibrations, in the DFT code, 2 runs (4 to 13 atoms): 8 to 58 s each on 4 vCPUs (AMD EPYC).", "single points in four functionals, with PBE0's charges and bond orders, in the DFT code, 2 runs (4 to 13 atoms): 8 to 92 s each on 4 vCPUs (AMD EPYC).", "PBE0 single points without and with spin–orbit coupling, in the DFT code, 3 runs (4 to 17 atoms): 3 to 17 s each on 4 vCPUs (AMD EPYC).", "CCSD(T) in a triple-zeta basis, and MP2 in a quadruple-zeta one, in the DFT code, 2 runs (13 to 17 atoms): 23 to 121 s each on 16 vCPUs (AMD EPYC).", "CCSD(T) in a triple-zeta basis, and MP2 in a quadruple-zeta one, in the DFT code (4 atoms): 4 s on 4 vCPUs (AMD EPYC).", "PBE0-D3(BJ) single points of the two unrelaxed fragments, in the DFT code (13 atoms): 13 s on 4 vCPUs (AMD EPYC)."]}